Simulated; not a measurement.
{"formula": "TaSe2", "space_group": "R-3m", "property": "optical response and colour of a metal", "method": {"name": "r²SCAN+rVV10", "program": "dft", "known_error": "In our tests on 21 metals, its reflectance near 633 nm missed the measured one by 4 percentage points in the median, but by 19 to 28 in copper, TiN and AuAl₂, and in an earlier test by 38 in VN."}, "notes": ["The spectrum is that of independent particles, without local fields or spin–orbit coupling. The free electrons' damping isn't calculated, but taken as 0.1 eV. The transitions between bands are smeared by 0.1 eV, and their lifetimes, which would smooth peaks and dips, are left out.", "Local fields would change ε most for light polarised perpendicular to its layers.", "The lowest plasmon is taken as the first energy at which ε₁ rises through zero with an ε₂ under 2, or under 5 if that zero is sharp. The strongest peak of energy loss can lie far higher. Over 8 eV ε₁ often grazes zero, so the plasmon can be many eV wide, and another zero could have counted. Its energy hasn't been tested against measurement."], "values": {"unscreened_plasma_energy_of_free_electrons_eV": 4.37, "least_unscreened_plasma_energy_over_polarisations_eV": 1.69, "polarisation_of_plasmon_and_onset": "across c", "lowest_plasmon_eV": 20.7, "interband_onset_eV": null, "reflectance_percent": {"450 nm": 21, "550 nm": 35, "633 nm": 50, "650 nm": 51}, "permittivity_at_633_nm": {"ε1": -0.8, "ε2": 4.1}, "dip_in_reflectance": {"wavelength_nm": 420, "reflectance_percent": 19}, "interband_ε2": {"0.5 eV": 11, "0.75 eV": 13, "1 eV": 14, "1.25 eV": 14, "1.5 eV": 9.2, "2 eV": 3.7, "3 eV": 2.7, "5 eV": 9.9}, "plasmonic_quality_−ε1/ε2_at_633_nm": 0.2, "colour_CIELAB": {"L*": 66, "a*": 11, "b*": 24, "C*": 27}, "sunlight_absorbed_by_an_opaque_piece_percent": 54, "daylight_through_a_10_nm_film_percent": 62, "width_of_hyperbolic_range_eV": 0.58, "absorption_of_a_small_sphere_in_water_um2_per_um3": {"400 to 700 nm": 24, "700 to 1350 nm": 5.8}, "mean_interband_ε2_from_800_to_2500_nm": 13}, "measured": ["Measured on TaSe2 (P63/mmc): plasma energy 0.746 eV (single crystal, along c, polarised reflectivity).", "Measured on TaSe2 (P63/mmc): plasma energy 0.746 eV (along c, from the spectral weight below 2,000 cm⁻¹, by infrared reflectivity, on a single crystal)."], "structure": {"cell": {"a": 3.481, "c": 19.314}, "sites": [["Ta", "3a", 0, 0, 0], ["Se", "6c", 0, 0, 0.2486]], "relaxed_in": "r²SCAN+rVV10", "starting_structure": "a calculated one from the Materials Project"}, "ground_state": {"method": "r²SCAN+rVV10", "program": "dft", "energy_above_hull_meV_per_atom": null, "magnetic_order": "none"}, "notes_on_the_results": {"notes": ["A reflectance is a flat surface's at normal incidence, and the colour is that of its mirror reflection in daylight. They and ε are means over polarisations. The film is free-standing, and the sunlight is AM1.5G. The sphere is far smaller than the wavelength, and a value for a range is a mean over photon energy. The dip is the lowest clear local minimum from 390 to 750 nm, and its place is only rough.", "The crystal is so anisotropic that the film is calculated from the whole tensor of ε, and not from its mean. The film's value is the daylight that passes through flat grains which are much wider than the wavelength, averaged over all their orientations, for unpolarised light that falls face on. A single crystal 10 nm thick would pass 57 to 68%, depending on its orientation. A film whose grains are far smaller than its thickness would pass 62%, by Bruggeman's effective medium. We haven't tested either model of the grains against a measured film, and grains of a size between them can give a value outside both.", "The free electrons' plasma energy is 4.37 eV (5.2 across c and 1.7 along c). The plasmon is given for light polarised across c, where the crystal conducts best. That polarisation's ε₁ first rises through zero at 2.41 eV, but with an ε₂ of 2.9 that is too damped to count as a plasmon. With such a loss a zero counts only if its width is under a fifth of its energy, and this one's width is 0.59 eV. The lowest zero that is sharp, or has little loss, is the plasmon at 20.70 eV.", "Up to 8 eV, the mean ε₂ of the transitions between bands has local peaks of 15 at 1.1 eV and 11 at 5.7 eV. For light polarised across c, the ε₂ of the transitions between bands is already over 1 at 0.3 eV, the lowest energy that is looked at, so no onset is given. A clear window, in which it stays under 1 just above the plasmon, is looked for only where the plasmon lies under 5 eV.", "At 633 nm, by axis, ε is −5.3 + 4.7i across c and 8.3 + 2.9i along c. Depending on the polarisation, it reflects 62% across c and 25% along c, a contrast of 37 points.", "Between 0.5 and 5 eV, a small sphere of it in water absorbs with its most prominent peak at 2.16 eV, where its cross-section for each volume is 43 μm² per μm³ and ε is −2.8 + 3.5i for the polarisation that absorbs most. The sphere's plasmon needs ε₁ near −3.5 and a small ε₂.", "From 1.47 eV to 2.05 eV the crystal is hyperbolic: ε₁ is negative for one polarisation and positive for another, and in both larger in size than ε₂. The loss matters least at 1.72 eV, where ε is −9.3 + 7.2i across c and 7.9 + 3.0i along c. Its lower end is set by the negative ε₁, and just beyond it ε is −14 + 14i across c. Its upper end is set by the negative ε₁, and just beyond it ε is −4.0 + 4.0i across c. The next widest such range is from 0.58 to 0.82 eV."]}, "run_times": {"this_property": ["r²SCAN+rVV10 single point with independent-particle optics (3 atoms, 1,323 k-points, 25 empty bands): 1.7 min on 4 vCPUs (AMD EPYC)."]}}